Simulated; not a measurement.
{"formula": "Rb3TiCl6", "space_group": "C2/c", "property": "a calculation that gave no result", "of": {"calculation": "the dielectric response"}, "method": {"name": "the dielectric response, for the crystal as relaxed in r²SCAN+U+rVV10 (U = 1.4 eV on Ti)", "program": "dft"}, "notes": ["Perturbation theory here doesn't take r²SCAN+U+rVV10 with spin. So this calculation moves atoms for the vibrations and the Born charges, and takes the electronic permittivity from HSE06, or failing that from PBEsol. It also repeats the whole in PBEsol, for comparison.", "The remaining notes are on the crystal's structure and ground state.", "In our tests on five chlorides and bromides, the gap in r²SCAN with a U was up to 1.5 eV too narrow.", "r²SCAN+U+rVV10 can choose the wrong magnetic order, or give one to a crystal that really has none.", "A U can give moments to a compound with one d electron that really has none, as it does the metal SrVO₃, and VO₂, whose ions really pair."], "caution": "The crystal's structure or ground state is in some doubt; see the notes after the results.", "structure": {"cell": {"a": 25.073, "b": 7.639, "c": 12.23, "beta": 100.02}, "sites": [["Rb", "8f", 0.0508, 0.2541, 0.9311], ["Rb", "8f", 0.1543, 0.3173, 0.6463], ["Rb", "8f", 0.1616, 0.188, 0.2975], ["Ti", "4c", 0.25, 0.25, 0], ["Ti", "4e", 0, 0.215, 0.25], ["Cl", "8f", 0.0564, 0.2194, 0.429], ["Cl", "8f", 0.0555, 0.4449, 0.1823], ["Cl", "8f", 0.0565, 0.0211, 0.6905], ["Cl", "8f", 0.1743, 0.4434, 0.9215], ["Cl", "8f", 0.1815, 0.0444, 0.034], ["Cl", "8f", 0.2498, 0.1163, 0.8166]], "relaxed_in": "r²SCAN+U+rVV10 (U = 1.4 eV on Ti)", "starting_structure": "a calculated one from the Materials Cloud three-dimensional crystals database, as copied in the data set Massive Atomic Diversity"}, "ground_state": {"method": "r²SCAN+U+rVV10", "program": "dft", "energy_above_hull_meV_per_atom": 0, "magnetic_order": "ferromagnetic", "kind_of_order_is_decided_in_this_method": false}, "notes_on_the_results": {"notes": ["It was stopped before it finished.", "The remaining notes are on the crystal's structure and ground state.", "The magnetic order is undecided, since the lowest states are too close to rank with confidence.", "The gap depends on the order: in r²SCAN+U+rVV10 and on the same k-points, another state, with opposed spins and no net moment, has a gap that is 0.08 eV wider."]}, "run_times": {"this_calculation": ["r²SCAN+U+rVV10 finite-difference Γ-point phonons with their ground state, unfinished (40 atoms, 16 k-points, spin-polarised): 5.4 h on 16 vCPUs (Intel Xeon)."]}}